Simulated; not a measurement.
{"material": "amorphous Ga₀.₈Tm₀.₂O₁.₅ on GaN", "family": "amorphous insulators on GaN and silicon carbide", "design": {"channel": "GaN", "host": "Ga", "guest": "Tm", "share": 0.2, "nitrogen": 0}, "what": "one cell of amorphous Ga₀.₈Tm₀.₂O₁.₅", "formula": "Ga37Tm9O69", "method": "Quenched from the melt with the learned potential PET-MAD, which also gave the vibrations, and relaxed with its cell in r²SCAN (our DFT code). The gap with vibrations is from one snapshot, so its difference from the gap at rest is noisy. A gap is at Γ. It passes over one filled level for every 20 anions, and up to as many empty ones that are spread over fewer than ten atoms. The optical permittivity is from r²SCAN in VASP.", "check_against_measurements": {"summary": "Barriers for holes were compared with 18 photoemission values from three groups, mostly of simple oxides on GaN. A change of insulator within one group's values was 0.63 eV off, against 1.03 eV for predicting no change, but among the metal oxides alone it was hardly better than predicting no change. Barriers for electrons failed the same check (1.6 eV off, no better than no change), and oxynitrides, the interface's own dipole and the other properties are unchecked.", "properties": {"barrier for holes": {"bar": "missed, with an error in a change of 0.63 eV, where 0.5 was allowed and predicting no change gives 1.03", "least_change_taken_as_resolved": "0.65 eV"}}, "failed": {"barrier for electrons": "an error in a change of 1.63 eV, against a bar of 0.50 and 1.60 for predicting no change"}}, "known_limit": "Against 12 measured cases on GaN and SiC, ten of this method's conduction edges were within about 0.8 eV, as often high as low. MgO's was about 3 eV too low, and that of an oxide of Al and Ti 1.5 eV too high. So a change in the barrier for electrons between insulators was no better than predicting none. Where our DFT code holds a lanthanide's 4f shell in the core, it uses pslibrary's PAW files with an added f projector. That projector was set by agreement with VASP, so a repeat in VASP isn't wholly independent.", "caveats": ["The learned potential treated Tm as Lu. DFT has Tm with its 4f shell in the core, so the edges leave out any 4f levels.", "By our own rule, a cell is partly crystallised if its cations' strongest Bragg peak is over half a perfect crystal's. Glassy ones have 0.15 to 0.4 of it, and some lie between.", "The hybrid's gaps of these glasses can miss those of real films by about 2 eV either way. Silica's is 9.9 eV against a measured 8.9 (Afanas'ev and Stesmans, 2000), and MgO's barriers on GaN are 2.3 eV for holes and 0.1 for electrons, against a measured 1.2 and 2.8 (Supardan and colleagues, 2019)."], "quench_ps": 14.7, "partly_crystallised": false, "density_g_cm3": 5.844, "optical_permittivity_zz": 3.379, "gap_ev": {"r2scan": 3.058, "hse06": 4.182, "dielectric_dependent_pbe0": 5.372, "dielectric_dependent_pbe0_with_vibrations": 5.007}, "cations": {"Ga": {"anions_around": 4.378, "median_bond_angstrom": 1.883}, "Tm": {"anions_around": 6.667, "median_bond_angstrom": 2.256}}, "largest_force_left_ev_angstrom": 0.041, "structure_from_learned_potential": {"lattice_angstrom": [[11.425, 0.0, 0.0], [0.0, 11.425, 0.0], [0.0, 0.0, 11.425]], "sites_fractional": [["Tm", 0.8502, 0.1442, 0.3666], ["Ga", 0.6957, 0.89, 0.4075], ["Ga", 0.5664, 0.504, 0.0267], ["Ga", 0.1094, 0.2723, 0.2606], ["Ga", 0.6985, 0.6342, 0.8181], ["O", 0.8096, 0.2979, 0.2244], ["O", 0.0244, 0.644, 0.3434], ["O", 0.0183, 0.0656, 0.0187], ["Ga", 0.6055, 0.902, 0.8842], ["Tm", 0.185, 0.1713, 0.0262], ["O", 0.4194, 0.2396, 0.4919], ["O", 0.0077, 0.697, 0.7264], ["Ga", 0.3428, 0.5289, 0.6082], ["O", 0.9937, 0.8866, 0.2277], ["O", 0.6722, 0.5964, 0.1019], ["O", 0.4569, 0.9967, 0.4297], ["O", 0.9334, 0.0532, 0.5158], ["O", 0.3675, 0.2599, 0.0065], ["O", 0.4038, 0.1263, 0.7218], ["Ga", 0.8389, 0.6111, 0.049], ["O", 0.0365, 0.2824, 0.109], ["Ga", 0.0312, 0.1177, 0.6272], ["Ga", 0.3656, 0.8975, 0.0373], ["Ga", 0.6075, 0.9685, 0.154], ["O", 0.0913, 0.8779, 0.4538], ["O", 0.1999, 0.479, 0.0941], ["Tm", 0.8903, 0.4657, 0.3527], ["O", 0.43, 0.4238, 0.2501], ["O", 0.5769, 0.2491, 0.3367], ["Ga", 0.5521, 0.1292, 0.4481], ["O", 0.3374, 0.6362, 0.8206], ["Ga", 0.4494, 0.7189, 0.7456], ["Ga", 0.5649, 0.1418, 0.7367], ["O", 0.2323, 0.9864, 0.2488], ["O", 0.4, 0.8542, 0.6678], ["O", 0.6087, 0.8082, 0.514], ["O", 0.6439, 0.9916, 0.7512], ["Ga", 0.0898, 0.9801, 0.3142], ["O", 0.8475, 0.4768, 0.9536], ["Ga", 0.129, 0.3515, 0.736], ["O", 0.7596, 0.6094, 0.6712], ["Ga", 0.6685, 0.6825, 0.2386], ["O", 0.2736, 0.7603, 0.0375], ["Ga", 0.3629, 0.9309, 0.3109], ["Ga", 0.9203, 0.7534, 0.2911], ["O", 0.4486, 0.9202, 0.1706], ["O", 0.245, 0.6261, 0.2841], ["O", 0.7659, 0.6121, 0.352], ["O", 0.2507, 0.2497, 0.1933], ["Ga", 0.9486, 0.8924, 0.5278], ["Ga", 0.6546, 0.2613, 0.1987], ["O", 0.6533, 0.8498, 0.2578], ["O", 0.8279, 0.0715, 0.1798], ["O", 0.1531, 0.0558, 0.6964], ["O", 0.4501, 0.9344, 0.9067], ["O", 0.6204, 0.5066, 0.8749], ["Ga", 0.388, 0.2698, 0.6476], ["Tm", 0.2965, 0.9774, 0.7707], ["O", 0.0391, 0.1373, 0.3176], ["O", 0.6081, 0.3462, 0.063], ["O", 0.9951, 0.4451, 0.7544], ["O", 0.5873, 0.7524, 0.8214], ["O", 0.8523, 0.2278, 0.9573], ["O", 0.0728, 0.4139, 0.3214], ["O", 0.9711, 0.543, 0.1332], ["Tm", 0.1783, 0.7105, 0.4414], ["O", 0.6902, 0.0472, 0.3946], ["O", 0.1249, 0.2811, 0.8809], ["Ga", 0.9132, 0.3529, 0.5962], ["Ga", 0.1715, 0.6692, 0.7648], ["Ga", 0.4555, 0.8561, 0.5194], ["O", 0.8488, 0.3048, 0.4555], ["O", 0.8464, 0.8298, 0.42], ["O", 0.901, 0.1305, 0.7334], ["O", 0.0573, 0.2754, 0.6081], ["O", 0.5286, 0.3252, 0.7081], ["O", 0.2409, 0.9895, 0.9759], ["Ga", 0.3324, 0.3793, 0.1245], ["Ga", 0.4729, 0.3652, 0.4009], ["Ga", 0.5175, 0.2143, 0.0032], ["Ga", 0.9275, 0.8002, 0.8279], ["O", 0.3444, 0.8023, 0.413], ["O", 0.6373, 0.1639, 0.5874], ["O", 0.6072, 0.4303, 0.4833], ["Tm", 0.0313, 0.4368, 0.9734], ["O", 0.8138, 0.7066, 0.9047], ["O", 0.1421, 0.5752, 0.8969], ["O", 0.5822, 0.1277, 0.129], ["O", 0.4096, 0.5171, 0.0411], ["O", 0.6808, 0.913, 0.0235], ["O", 0.931, 0.5045, 0.5338], ["O", 0.8776, 0.8707, 0.6706], ["Ga", 0.6489, 0.3299, 0.5989], ["Ga", 0.2828, 0.5994, 0.9788], ["Ga", 0.3928, 0.573, 0.3127], ["Ga", 0.1119, 0.5438, 0.2242], ["O", 0.2134, 0.6286, 0.6088], ["O", 0.8297, 0.7404, 0.157], ["O", 0.2804, 0.3884, 0.6786], ["O", 0.6149, 0.189, 0.8816], ["O", 0.1862, 0.8258, 0.8057], ["O", 0.8619, 0.9566, 0.8765], ["O", 0.0047, 0.8068, 0.9754], ["Ga", 0.8011, 0.0002, 0.7274], ["Ga", 0.8959, 0.202, 0.1113], ["O", 0.7792, 0.3506, 0.6907], ["O", 0.5349, 0.6418, 0.3303], ["Ga", 0.9397, 0.1099, 0.889], ["Tm", 0.7341, 0.3499, 0.8744], ["Ga", 0.1533, 0.8469, 0.9622], ["Ga", 0.9203, 0.5734, 0.6773], ["Tm", 0.6407, 0.6141, 0.5057], ["Tm", 0.8775, 0.9171, 0.0757], ["O", 0.3665, 0.4868, 0.4546], ["O", 0.4807, 0.6152, 0.625]]}, "structure_after_r2scan": {"lattice_angstrom": [[11.289, -0.206, 0.016], [-0.206, 11.475, 0.35], [0.016, 0.35, 11.431]], "sites_fractional": [["Tm", 0.8413, 0.1516, 0.3789], ["Ga", 0.6901, 0.8934, 0.4024], ["Ga", 0.5651, 0.5021, 0.0241], ["Ga", 0.1017, 0.2766, 0.269], ["Ga", 0.6994, 0.6385, 0.8131], ["O", 0.8126, 0.2806, 0.2224], ["O", 0.017, 0.6432, 0.3379], ["O", 0.0117, 0.072, 0.0286], ["Ga", 0.6098, 0.8985, 0.8797], ["Tm", 0.195, 0.1378, 0.0758], ["O", 0.4182, 0.2437, 0.4966], ["O", 0.0062, 0.6913, 0.7266], ["Ga", 0.3411, 0.5292, 0.6076], ["O", 0.9913, 0.8828, 0.2266], ["O", 0.6681, 0.5906, 0.1051], ["O", 0.4416, 0.008, 0.421], ["O", 0.931, 0.0576, 0.5245], ["O", 0.3581, 0.2479, 0.0248], ["O", 0.4124, 0.1263, 0.7313], ["Ga", 0.8394, 0.6125, 0.047], ["O", 0.042, 0.2734, 0.1157], ["Ga", 0.0412, 0.1235, 0.6219], ["Ga", 0.3747, 0.885, 0.0344], ["Ga", 0.6382, 0.9841, 0.1501], ["O", 0.0864, 0.8786, 0.4541], ["O", 0.1951, 0.4771, 0.1019], ["Tm", 0.8862, 0.4746, 0.3542], ["O", 0.4279, 0.4341, 0.2513], ["O", 0.5763, 0.2594, 0.3366], ["Ga", 0.5444, 0.1341, 0.4476], ["O", 0.3352, 0.643, 0.8209], ["Ga", 0.4506, 0.7232, 0.7386], ["Ga", 0.5766, 0.1454, 0.7398], ["O", 0.2232, 0.0054, 0.2346], ["O", 0.3924, 0.8561, 0.6593], ["O", 0.5939, 0.8112, 0.508], ["O", 0.6626, 0.0039, 0.7585], ["Ga", 0.0808, 0.9789, 0.313], ["O", 0.8456, 0.4862, 0.9477], ["Ga", 0.133, 0.3493, 0.7355], ["O", 0.7584, 0.6077, 0.6685], ["Ga", 0.6666, 0.6878, 0.2305], ["O", 0.2804, 0.7443, 0.0388], ["Ga", 0.3589, 0.944, 0.2948], ["Ga", 0.9047, 0.7515, 0.2974], ["O", 0.4509, 0.9247, 0.1648], ["O", 0.2391, 0.626, 0.2867], ["O", 0.7684, 0.6269, 0.3529], ["O", 0.2511, 0.2521, 0.2213], ["Ga", 0.9447, 0.8962, 0.5318], ["Ga", 0.6527, 0.2606, 0.1972], ["O", 0.6587, 0.853, 0.2531], ["O", 0.8055, 0.0544, 0.1692], ["O", 0.1676, 0.0579, 0.6772], ["O", 0.4511, 0.9202, 0.8967], ["O", 0.6158, 0.5092, 0.8715], ["Ga", 0.3966, 0.2707, 0.6526], ["Tm", 0.2976, 0.9733, 0.7688], ["O", 0.0252, 0.1316, 0.3151], ["O", 0.6064, 0.3459, 0.0598], ["O", 0.9973, 0.4366, 0.7502], ["O", 0.5922, 0.7572, 0.8085], ["O", 0.8693, 0.2495, 0.9564], ["O", 0.0642, 0.4128, 0.327], ["O", 0.9618, 0.5327, 0.1374], ["Tm", 0.1685, 0.7087, 0.4384], ["O", 0.6799, 0.05, 0.3911], ["O", 0.1141, 0.2608, 0.8764], ["Ga", 0.9213, 0.3548, 0.6004], ["Ga", 0.1706, 0.666, 0.7638], ["Ga", 0.4417, 0.8625, 0.5083], ["O", 0.8402, 0.3093, 0.4646], ["O", 0.8417, 0.838, 0.423], ["O", 0.9212, 0.1374, 0.739], ["O", 0.0674, 0.2831, 0.6004], ["O", 0.5447, 0.3227, 0.7037], ["O", 0.2417, 0.9747, 0.9807], ["Ga", 0.3282, 0.3769, 0.1331], ["Ga", 0.4743, 0.3718, 0.4009], ["Ga", 0.5108, 0.2139, 0.0059], ["Ga", 0.9379, 0.7958, 0.8291], ["O", 0.3313, 0.8117, 0.4001], ["O", 0.6381, 0.1653, 0.5805], ["O", 0.6121, 0.4384, 0.4771], ["Tm", 0.0203, 0.4247, 0.9808], ["O", 0.8091, 0.7107, 0.9043], ["O", 0.1407, 0.5594, 0.8939], ["O", 0.5743, 0.1301, 0.1364], ["O", 0.4056, 0.5003, 0.0287], ["O", 0.6831, 0.9134, 0.0176], ["O", 0.9313, 0.5096, 0.5328], ["O", 0.8765, 0.8698, 0.6749], ["Ga", 0.6638, 0.3288, 0.5855], ["Ga", 0.2805, 0.5898, 0.977], ["Ga", 0.3886, 0.5775, 0.3124], ["Ga", 0.1072, 0.5455, 0.2229], ["O", 0.2114, 0.6253, 0.6086], ["O", 0.8265, 0.7364, 0.1531], ["O", 0.2896, 0.3856, 0.6881], ["O", 0.6136, 0.1893, 0.8898], ["O", 0.1752, 0.8217, 0.8076], ["O", 0.8919, 0.9457, 0.8761], ["O", 0.0069, 0.7829, 0.9863], ["Ga", 0.8238, 0.0027, 0.7407], ["Ga", 0.8964, 0.1857, 0.1106], ["O", 0.7841, 0.3468, 0.6918], ["O", 0.5331, 0.6485, 0.3273], ["Ga", 0.9803, 0.1552, 0.8878], ["Tm", 0.7295, 0.3553, 0.8722], ["Ga", 0.1567, 0.8291, 0.9678], ["Ga", 0.9182, 0.5687, 0.6774], ["Tm", 0.6368, 0.6216, 0.5061], ["Tm", 0.8818, 0.9104, 0.0643], ["O", 0.3684, 0.4887, 0.4577], ["O", 0.479, 0.6181, 0.6255]]}, "run_times": ["r²SCAN and HSE06 on the channel's crystal in our DFT code (4 atoms): 11 s on 16 vCPUs (Intel Xeon).", "melt, quench and vibrations of the glass with PET-MAD, 6 runs (115 atoms): 1,318 to 2,578 s each on 4 vCPUs (AMD EPYC, Intel Xeon).", "r²SCAN relaxation of the glass in our DFT code, 6 runs (115 atoms): 216 to 492 s each on 16 vCPUs (Intel Xeon).", "levels of the glass in our DFT code, once with HSE06 and twice with dielectric-dependent PBE0, 6 runs (115 atoms): 475 to 921 s each on 16 vCPUs (Intel Xeon).", "melt and quench of the insulator on the channel with PET-MAD, 10 runs (302 atoms): 955 to 1,987 s each on 16 vCPUs (AMD EPYC, Intel Xeon).", "r²SCAN relaxation of the stack in our DFT code, 10 runs (392 atoms): 526 to 2,134 s each on 16 vCPUs (Intel Xeon)."]}